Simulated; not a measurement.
{"formula": "NaYbS2", "space_group": "R-3m", "property": "an insulator's band gap by Slater's half-occupation idea, a semilocal stand-in for GW", "method": {"name": "the DFT-1/2 method, starting from the crystal as relaxed in r²SCAN", "program": "VASP 6.6.1; Quantum ESPRESSO 7.5 for the free atoms' tabulated potentials", "run_in": "PBEsol-1/2", "in_general": "Ferreira, Marques and Teles's method (2008) adds to PBEsol the change in an atom's potential on losing half an electron, cut off to give the widest gap. It is self-consistent, without spin–orbit coupling. Against Tran and Blaha's measured gaps (2017), ours average 0.3 eV too wide for 32 semiconductors (at worst 1.0), and too narrow for five wide-gap oxides (0.5), seven wide-gap halides (1.0), and copper(I) oxide and halides (0.9). Quantum ESPRESSO's atomic code gives that change in the potential, and VASP the levels. Our own scripts trim the change, add it to the PAW data, choose the shells and radii, and find the band edges.", "caveats": ["The method is poor for magnets. In our tests the gaps of Fe₂O₃, MnO and NiO lay 0.6, 1.6 and 3.3 eV under the measured ones, Cr₂O₃'s wasn't widened, and CoO's and EuO's stayed closed. Both spins have the same correction here, but Doumont, Tran and Blaha (2019) did little better on the first five with one that depends on the spin. It can also err the other way: ferromagnetic GdN got a least direct gap of 1.9 eV, for a measured optical gap of 0.9 (Trodahl et al., 2007).", "The ground state's runs didn't search the filling of the open d or f shell, so a state of lower energy, perhaps with a gap, may have been missed.", "Its base functional and its rule for d shells were kept here partly because the alternatives overshot measured gaps further, and this crystal may have been among those compared."]}, "notes": ["The method is poor for magnets. In our tests the gaps of Fe₂O₃, MnO and NiO lay 0.6, 1.6 and 3.3 eV under the measured ones, Cr₂O₃'s wasn't widened, and CoO's and EuO's stayed closed. Both spins have the same correction here, but Doumont, Tran and Blaha (2019) did little better on the first five with one that depends on the spin. It can also err the other way: ferromagnetic GdN got a least direct gap of 1.9 eV, for a measured optical gap of 0.9 (Trodahl et al., 2007)."], "caution": "Some of these results are doubtful; see the notes after them.", "structure": {"cell": {"a": 3.95, "c": 19.53}, "sites": [["Na", "3a", 0, 0, 0], ["Yb", "3b", 0, 0, 0.5], ["S", "6c", 0, 0, 0.2415]], "relaxed_in": "r²SCAN", "starting_structure": "a measured one from the Crystallography Open Database"}, "values": {"band_gap_in_PBEsol-1/2_in_eV": 0, "excess_of_the_least_direct_gap_over_the_band_gap_in_PBEsol-1/2_in_eV": null}, "notes_on_the_results": {"notes": ["Band gap in PBEsol-1/2, by VASP, on the structure and in the magnetic order that r²SCAN gave: none, as the valence and conduction bands overlap, by at least 0.19 eV. It began from free atoms with the ground state's moments, so a shell that has a choice of orbitals may have filled others than the ground state's.", "In plain PBEsol, the valence top's projection on the atoms' orbitals is 59% Yb f and 40% S p. Several sets of shells were tried. Of those that ended with their shells at the top, this one gave the widest gap. Half an electron was taken from S 3p.", "The radius was scanned on a coarser k-mesh, where plain PBEsol gives no gap, and its bands overlap by at least 0.37 eV. With S 3p's potential cut off at any of 9 radii from 0.45 to 2.94 Å, there is no gap.", "With the correction, the projection is 71% Yb f and 29% S p at the valence top, and 90% Yb f at the conduction bottom. Both edges have much Yb f in them. The correction lowers all of a shell's orbitals alike, so the method is unreliable for such a gap.", "Band gap in r²SCAN itself, by our DFT code in the ground state: none, as the valence and conduction bands overlap, by at least 0.08 eV.", "Moments within atomic spheres in PBEsol-1/2: Yb 0.74 μB (r²SCAN has 0.76)."], "on_the_method": {"caveats": ["Band gap in PBEsol-1/2, by VASP, on the structure and in the magnetic order that r²SCAN gave: none, as the valence and conduction bands overlap, by at least 0.19 eV. It began from free atoms with the ground state's moments, so a shell that has a choice of orbitals may have filled others than the ground state's.", "With the correction, the projection is 71% Yb f and 29% S p at the valence top, and 90% Yb f at the conduction bottom. Both edges have much Yb f in them. The correction lowers all of a shell's orbitals alike, so the method is unreliable for such a gap."]}}, "run_times": {"this_calculation": ["VASP, PBEsol-1/2 ground state and band-edge search, with the coarser runs that choose the correction (16 atoms, 60 k-points, spin-polarised): 2.8 h on 16 vCPUs (AMD EPYC)."]}}